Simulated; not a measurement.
{"material": "RuAl(110) on YF₃(010) (β-YF₃ structure)", "family": "metal films on oxides and halides", "design": {"metal": "RuAl(110)", "substrate": "YF3(010)"}, "interface": "RuAl(110) on YF₃(010) (β-YF₃ structure)", "metal_structure": "caesium chloride", "model": "A clean film on a clean face, at 0 K. It is strained to a common cell with at least six of its atoms to a layer, and never to a smaller one or a multiple of that, even where the two lattices match, so it usually meets the face at many different sites. The work of adhesion is the work to part them, or twice the metal's surface energy if that is less. The contact angle follows from it by the Young–Dupré equation.", "method": "r²SCAN+rVV10 with PAW at 450 eV, in the DFT code. The learned potential PET-MAD searched for the face's reconstruction and the film's placing, and DFT relaxed the lowest that it found, with the ceramic's lower half held and the film's outer layers rigid. There is no dipole correction. Each material's crystal and surface energy, and an insulator's band edges, were calculated once beforehand, and aren't among this design's timed runs.", "check_against_measurements": {"summary": "The work of adhesion was compared with published wetting, mostly read at second hand (Harding 1970, Ogino 1973, Li 1992, Gladkikh 2015, and others). Nearly all is of liquid drops, whose works were divided by 0.78, the median ratio of the liquids' measured tensions to the calculated surface energies. On 46 pairs, changes were 0.73 J/m² off, against 0.84 for predicting none, but changes of substrate alone were no better than predicting none, and Fe, Co and Ni on silica came out about 1 J/m² too low. So the least change is supported only for a change of metal. A single contact angle, fitted to all pairs, does better, at 0.60. Pairs that reacted in the laboratory were left out, though some are allowed here, such as Ti on MgO. The angle was not scored, and the height and the barrier are unchecked. Three pairs that were found later, on Y₂O₃ and BaTiO₃, were missed by 0.4 to 0.6 J/m², and leave those figures nearly as they are. Only 16 of the listed crystals were compared, so the rest are unchecked, as are films of Sb, Bi and compounds.", "properties": {"work of adhesion": {"bar": "missed, with an error in a change of 0.73 J/m² where at most 0.45 was allowed, and 73% of signs right where 80% were needed", "least_change_taken_as_resolved": "0.8 J/m²"}}, "failed": {"a work of adhesion's change between two substrates": "an error in a change of 0.68 J/m², against a bar of 0.45 and 0.60 for predicting no change"}}, "known_limit": "The work to part is the strained film's, while the metal's surface energy is the unstrained one. The contact angle, the cap on the work of adhesion and any interface energy therefore mix the two, and may be biased where the strain changes the film's area by over 5%, as it does in this cell. The size of that bias wasn't calculated.", "warnings": ["The film is perfectly ordered, and none of its elements is let gather at a face. Its contact angle is only formal."], "work_of_adhesion_J_per_m2": 0.5, "work_to_part_J_per_m2": 0.5, "work_to_part_before_sides_relax_J_per_m2": 0.67, "work_to_part_by_PET_MAD_J_per_m2": 0.44, "given_back_as_sides_relax_J_per_m2": {"film": 0.04, "ceramic": 0.12}, "contact_angle_degrees": 144, "metal_surface_energy_J_per_m2": 2.7, "ceramic_surface_energy_mean_of_both_faces_J_per_m2": 0.81, "first_layer_above_highest_ceramic_atom_angstrom": 2.04, "first_layer_to_nearest_ceramic_atom": {"Al–F": {"least_angstrom": 2.0, "mean_angstrom": 2.67, "film_atoms": 6, "film_atoms_near_the_least": 2, "near_means_within_angstrom": 0.35}, "Al–Y": {"least_angstrom": 3.6, "mean_angstrom": 3.75, "film_atoms": 6, "film_atoms_near_the_least": 6, "near_means_within_angstrom": 0.35}, "Ru–F": {"least_angstrom": 2.24, "mean_angstrom": 2.67, "film_atoms": 6, "film_atoms_near_the_least": 3, "near_means_within_angstrom": 0.35}, "Ru–Y": {"least_angstrom": 3.47, "mean_angstrom": 3.72, "film_atoms": 6, "film_atoms_near_the_least": 4, "near_means_within_angstrom": 0.35}}, "in_the_top_angstrom_of_a_cell_of_the_bare_face": "2 F", "area_angstrom2": 83.0, "film_principal_strains": [0.0689, 0.0325], "angle_as_laid_between_film_shortest_in_plane_bond_and_face_shortest_repeat_degrees": 36.2, "k_mesh": [3, 3, 1], "electron_barrier_with_HSE06_edges_eV": 3.64, "ceramic_HSE06_gap_on_its_mesh_eV": 10.32, "barrier_range_over_the_middle_atoms_eV": 0.21, "barrier_definition": "The bulk's HSE06 conduction edge, lined up on the electrostatic potential at the slab's middle atoms, less the slab's r²SCAN+rVV10 Fermi level. The range is the span of those atoms' line-ups. That span is between single sites of a thin, relaxed slab, and isn't the mean's error. In 173 test designs the innermost atoms alone moved the mean by at most about 0.25 eV.", "bulk_HSE06_and_r2SCAN_edges_seconds_on_16_CPUs": 31, "crystals": ["YF₃ is indexed in Pnma, with a = 6.364 Å, b = 6.838 Å, c = 4.347 Å, as DFT relaxed it. It started from the Crystallography Open Database's entry 4124705, which PET-MAD relaxed first.", "RuAl is indexed in Pm-3m, with a = 2.977 Å, as DFT relaxed it. It started from the Crystallography Open Database's entry 1527371, which PET-MAD relaxed first."], "structure_relaxed_by_PET_MAD": {"cell_angstrom": [[4.347, 6.364, 0.0], [-8.694, 6.364, 0.0], [0.0, 0.0, 32.103]], "elements": ["F", "F", "F", "F", "F", "F", "Y", "Y", "Y", "Y", "Y", "Y", "F", "F", "F", "F", "F", "F", "F", "F", "F", "F", "F", "F", "F", "F", "F", "F", "F", "F", "Y", "Y", "Y", "Y", "Y", "Y", "F", "F", "F", "F", "F", "F", "F", "F", "F", "F", "F", "F", "F", "F", "F", "F", "F", "F", "Y", "Y", "Y", "Y", "Y", "Y", "F", "F", "F", "F", "F", "F", "F", "F", "F", "F", "F", "F", "F", "F", "F", "F", "F", "F", "Y", "Y", "Y", "Y", "Y", "Y", "F", "F", "F", "F", "F", "F", "F", "F", "F", "F", "F", "F", "Al", "Al", "Al", "Al", "Al", "Al", "Ru", "Ru", "Ru", "Ru", "Ru", "Ru", "Al", "Al", "Al", "Al", "Al", "Al", "Ru", "Ru", "Ru", "Ru", "Ru", "Ru", "Al", "Al", "Al", "Al", "Al", "Al", "Ru", "Ru", "Ru", "Ru", "Ru", "Ru", "Al", "Al", "Al", "Al", "Al", "Al", "Ru", "Ru", "Ru", "Ru", "Ru", "Ru"], "positions_angstrom": [[-0.607, 7.376, 5.5], [-4.954, 7.376, 5.5], [-0.607, 1.011, 5.5], [-1.57, 10.558, 5.5], [2.777, 4.194, 5.5], [-1.57, 4.194, 5.5], [-4.697, 5.563, 6.757], [-4.697, 11.927, 6.757], [-0.35, 5.563, 6.757], [-1.827, 8.745, 6.757], [-6.174, 8.745, 6.757], [-1.827, 2.38, 6.757], [-3.895, 9.683, 6.714], [0.452, 3.318, 6.714], [-3.895, 3.318, 6.714], [-2.629, 6.5, 6.714], [-6.976, 6.5, 6.714], [1.718, 6.5, 6.714], [-1.617, 10.6, 8.074], [2.73, 4.236, 8.074], [-1.617, 4.236, 8.074], [-0.559, 7.418, 8.074], [-4.906, 7.418, 8.074], [-0.559, 1.054, 8.074], [-2.703, 8.503, 8.891], [-7.05, 8.503, 8.891], [-2.703, 2.139, 8.891], [-3.82, 11.685, 8.892], [0.527, 5.321, 8.892], [-3.82, 5.321, 8.892], [-4.066, 7.196, 10.19], [0.281, 0.831, 10.19], [0.281, 7.196, 10.19], [-2.457, 10.378, 10.19], [1.89, 4.013, 10.19], [-2.456, 4.013, 10.19], [-0.378, 9.407, 10.198], [-4.725, 9.407, 10.198], [-0.378, 3.042, 10.198], [-6.144, 6.225, 10.198], [2.55, 6.225, 10.198], [-1.797, 6.225, 10.198], [-3.833, 11.672, 11.468], [0.514, 5.308, 11.468], [-3.833, 5.308, 11.468], [-2.687, 8.49, 11.468], [-7.034, 8.49, 11.468], [-2.687, 2.126, 11.468], [-0.492, 7.403, 12.392], [-4.849, 7.414, 12.387], [-0.506, 1.04, 12.384], [-1.668, 10.592, 12.382], [2.668, 4.226, 12.401], [-1.66, 4.223, 12.392], [-4.604, 5.513, 13.619], [-4.605, 11.861, 13.615], [-0.247, 5.493, 13.628], [-1.916, 8.685, 13.607], [-6.253, 8.689, 13.637], [-1.915, 2.317, 13.61], [-3.98, 9.661, 13.65], [0.384, 3.293, 13.672], [-3.97, 3.296, 13.658], [-2.534, 6.469, 13.649], [-6.889, 6.487, 13.665], [1.811, 6.463, 13.679], [-1.635, 10.571, 14.941], [2.71, 4.2, 15.007], [-1.619, 4.184, 14.974], [-0.54, 7.37, 14.957], [-4.867, 7.402, 14.962], [-0.5, 1.032, 14.951], [-2.713, 8.486, 15.784], [-7.036, 8.507, 15.87], [-2.699, 2.074, 15.773], [-3.8, 11.638, 15.773], [0.544, 5.292, 15.89], [-3.788, 5.302, 15.787], [-4.039, 7.166, 17.102], [0.292, 0.789, 17.031], [0.206, 7.206, 17.068], [-2.416, 10.365, 17.06], [1.921, 3.998, 17.159], [-2.474, 3.96, 17.06], [-0.348, 9.436, 17.075], [-4.723, 9.375, 17.248], [-0.346, 3.063, 17.243], [-6.102, 6.227, 17.068], [2.621, 6.163, 17.178], [-1.774, 6.143, 17.156], [-3.75, 11.689, 18.26], [0.571, 5.432, 18.478], [-3.884, 5.3, 18.324], [-2.499, 8.418, 18.261], [-7.026, 8.351, 18.448], [-2.692, 2.05, 18.236], [-5.303, 13.294, 20.573], [-9.67, 16.438, 20.527], [-8.209, 12.219, 20.41], [-11.067, 20.682, 20.366], [-12.552, 15.361, 20.502], [-6.737, 17.51, 20.559], [-4.578, 15.917, 20.52], [-8.906, 19.185, 20.424], [-7.436, 14.931, 20.414], [-6.003, 10.638, 20.554], [-11.883, 17.939, 20.41], [-10.389, 13.746, 20.417], [-6.03, 15.388, 22.472], [-10.37, 18.572, 22.412], [-8.934, 14.322, 22.413], [-3.134, 16.447, 22.485], [-13.24, 17.521, 22.488], [-7.476, 19.628, 22.446], [-3.822, 13.808, 22.477], [-8.206, 16.957, 22.502], [-6.772, 12.737, 22.482], [-9.665, 21.203, 22.47], [-11.097, 15.923, 22.506], [-5.282, 18.066, 22.481], [-5.3, 13.264, 24.498], [-9.647, 16.446, 24.498], [-8.198, 12.204, 24.498], [-11.096, 20.689, 24.498], [-12.545, 15.386, 24.498], [-6.749, 17.507, 24.498], [-4.576, 15.916, 24.498], [-8.922, 19.098, 24.498], [-7.473, 14.855, 24.498], [-6.024, 10.612, 24.498], [-11.82, 18.038, 24.498], [-10.371, 13.795, 24.498], [-6.024, 15.386, 26.603], [-10.371, 18.568, 26.603], [-8.922, 14.325, 26.603], [-3.127, 16.446, 26.603], [-13.269, 17.507, 26.603], [-7.473, 19.629, 26.603], [-3.851, 13.795, 26.603], [-8.198, 16.977, 26.603], [-6.749, 12.734, 26.603], [-9.647, 21.22, 26.603], [-11.096, 15.916, 26.603], [-5.3, 18.038, 26.603]]}, "structure_relaxed_by_DFT": {"cell_angstrom": [[4.347, 6.364, 0.0], [-8.694, 6.364, 0.0], [0.0, 0.0, 32.103]], "elements": ["F", "F", "F", "F", "F", "F", "Y", "Y", "Y", "Y", "Y", "Y", "F", "F", "F", "F", "F", "F", "F", "F", "F", "F", "F", "F", "F", "F", "F", "F", "F", "F", "Y", "Y", "Y", "Y", "Y", "Y", "F", "F", "F", "F", "F", "F", "F", "F", "F", "F", "F", "F", "F", "F", "F", "F", "F", "F", "Y", "Y", "Y", "Y", "Y", "Y", "F", "F", "F", "F", "F", "F", "F", "F", "F", "F", "F", "F", "F", "F", "F", "F", "F", "F", "Y", "Y", "Y", "Y", "Y", "Y", "F", "F", "F", "F", "F", "F", "F", "F", "F", "F", "F", "F", "Al", "Al", "Al", "Al", "Al", "Al", "Ru", "Ru", "Ru", "Ru", "Ru", "Ru", "Al", "Al", "Al", "Al", "Al", "Al", "Ru", "Ru", "Ru", "Ru", "Ru", "Ru", "Al", "Al", "Al", "Al", "Al", "Al", "Ru", "Ru", "Ru", "Ru", "Ru", "Ru", "Al", "Al", "Al", "Al", "Al", "Al", "Ru", "Ru", "Ru", "Ru", "Ru", "Ru"], "positions_angstrom": [[-0.607, 7.376, 5.5], [-4.954, 7.376, 5.5], [-0.607, 1.011, 5.5], [-1.57, 10.558, 5.5], [2.777, 4.194, 5.5], [-1.57, 4.194, 5.5], [-4.697, 5.563, 6.757], [-4.697, 11.927, 6.757], [-0.35, 5.563, 6.757], [-1.827, 8.745, 6.757], [-6.174, 8.745, 6.757], [-1.827, 2.38, 6.757], [-3.895, 9.683, 6.714], [0.452, 3.318, 6.714], [-3.895, 3.318, 6.714], [-2.629, 6.5, 6.714], [-6.976, 6.5, 6.714], [1.718, 6.5, 6.714], [-1.617, 10.6, 8.074], [2.73, 4.236, 8.074], [-1.617, 4.236, 8.074], [-0.559, 7.418, 8.074], [-4.906, 7.418, 8.074], [-0.559, 1.054, 8.074], [-2.703, 8.503, 8.891], [-7.05, 8.503, 8.891], [-2.703, 2.139, 8.891], [-3.82, 11.685, 8.892], [0.527, 5.321, 8.892], [-3.82, 5.321, 8.892], [-4.066, 7.196, 10.19], [0.281, 0.831, 10.19], [0.281, 7.196, 10.19], [-2.457, 10.378, 10.19], [1.89, 4.013, 10.19], [-2.456, 4.013, 10.19], [-0.378, 9.407, 10.198], [-4.725, 9.407, 10.198], [-0.378, 3.042, 10.198], [-6.144, 6.225, 10.198], [2.55, 6.225, 10.198], [-1.797, 6.225, 10.198], [-3.833, 11.672, 11.468], [0.514, 5.308, 11.468], [-3.833, 5.308, 11.468], [-2.687, 8.49, 11.468], [-7.034, 8.49, 11.468], [-2.687, 2.126, 11.468], [-0.497, 7.412, 12.34], [-4.856, 7.429, 12.336], [-0.517, 1.054, 12.333], [-1.661, 10.609, 12.327], [2.674, 4.242, 12.346], [-1.656, 4.239, 12.346], [-4.62, 5.544, 13.607], [-4.625, 11.89, 13.607], [-0.256, 5.517, 13.626], [-1.898, 8.714, 13.586], [-6.238, 8.726, 13.631], [-1.898, 2.347, 13.6], [-3.975, 9.69, 13.588], [0.389, 3.32, 13.612], [-3.963, 3.321, 13.603], [-2.536, 6.493, 13.594], [-6.898, 6.52, 13.613], [1.806, 6.494, 13.626], [-1.639, 10.596, 14.876], [2.708, 4.236, 14.941], [-1.604, 4.199, 14.929], [-0.533, 7.404, 14.889], [-4.869, 7.431, 14.901], [-0.49, 1.07, 14.89], [-2.715, 8.498, 15.689], [-7.04, 8.552, 15.811], [-2.694, 2.093, 15.719], [-3.795, 11.658, 15.702], [0.553, 5.322, 15.833], [-3.774, 5.319, 15.702], [-4.034, 7.178, 17.051], [0.32, 0.806, 16.984], [0.182, 7.239, 17.016], [-2.424, 10.368, 17.007], [1.93, 4.029, 17.165], [-2.477, 3.975, 17.034], [-0.348, 9.471, 16.968], [-4.703, 9.407, 17.128], [-0.346, 3.074, 17.209], [-6.094, 6.228, 16.948], [2.659, 6.18, 17.082], [-1.772, 6.142, 17.047], [-3.718, 11.706, 18.19], [0.576, 5.515, 18.407], [-3.895, 5.31, 18.223], [-2.452, 8.401, 18.124], [-6.981, 8.323, 18.37], [-2.734, 2.064, 18.18], [-5.31, 13.301, 20.533], [-9.68, 16.447, 20.505], [-8.221, 12.222, 20.374], [-11.078, 20.625, 20.33], [-12.569, 15.332, 20.502], [-6.729, 17.518, 20.536], [-4.585, 15.915, 20.465], [-8.899, 19.15, 20.414], [-7.455, 14.924, 20.388], [-6.016, 10.605, 20.547], [-11.905, 17.931, 20.376], [-10.4, 13.76, 20.407], [-6.029, 15.377, 22.455], [-10.386, 18.543, 22.408], [-8.931, 14.316, 22.412], [-3.16, 16.424, 22.475], [-13.238, 17.506, 22.488], [-7.479, 19.615, 22.452], [-3.827, 13.793, 22.442], [-8.201, 16.945, 22.469], [-6.776, 12.715, 22.435], [-9.681, 21.178, 22.437], [-11.11, 15.903, 22.473], [-5.285, 18.06, 22.455], [-5.306, 13.254, 24.476], [-9.653, 16.437, 24.476], [-8.204, 12.194, 24.476], [-11.102, 20.68, 24.476], [-12.551, 15.376, 24.476], [-6.755, 17.497, 24.476], [-4.582, 15.906, 24.476], [-8.928, 19.088, 24.476], [-7.48, 14.846, 24.476], [-6.031, 10.603, 24.476], [-11.826, 18.028, 24.476], [-10.378, 13.785, 24.476], [-6.031, 15.376, 26.581], [-10.378, 18.558, 26.581], [-8.929, 14.315, 26.581], [-3.133, 16.437, 26.581], [-13.275, 17.497, 26.581], [-7.48, 19.619, 26.581], [-3.857, 13.785, 26.581], [-8.204, 16.967, 26.581], [-6.755, 12.724, 26.581], [-9.653, 21.21, 26.581], [-11.102, 15.906, 26.581], [-5.306, 18.028, 26.581]]}, "run_times": ["search of a film's placings with PET-MAD (144 atoms): 138 s on 16 vCPUs (AMD EPYC).", "r²SCAN+rVV10 relaxation of a slab, 5 runs (48 to 144 atoms): 70 to 385 s each on 16 vCPUs (AMD EPYC).", "r²SCAN+rVV10 levels of a slab (144 atoms): 80 s on 16 vCPUs (AMD EPYC)."]}